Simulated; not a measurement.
{"formula": "Na2TlBiSe4", "space_group": "P2/m", "property": "Bader charges", "method": {"name": "r²SCAN+rVV10, with Bader's analysis of the density", "program": "our DFT code", "known_error": "In our tests on over 100 crystals, our DFT code's and VASP's mean charges of an element differed by 0.01 e in the median, and by about 0.3 e at most, in perchlorates, where our DFT code's match a calculation with all the electrons."}, "notes": ["Sites are numbered by element in the order of the structure's list, and are given only where an element's atoms differ by 0.05 e or more.", "A Bader charge is not an oxidation state: in a salt it's usually smaller, and in an alloy it also counts how the atoms share the space.", "Our own script averages the atoms' charges, and gives any maximum of the density on a bond between two like atoms of a non-metal or metalloid to those atoms.", "The values leave out spin–orbit coupling.", "The remaining notes are on the crystal's structure and ground state.", "Without spin–orbit coupling, the gap in r²SCAN+rVV10 of a compound of Pb, Bi or Po can be far wider than the real one, as it is in PbTe and Bi₂Te₃."], "values": {"mean_charges_e": {"Na": 0.85, "Tl": 0.87, "Bi": 1.2, "Se": -0.94}, "charges_of_unlike_sites_e": {"Se1": -0.91, "Se2": -0.98}, "mean_basin_volumes_Å3": {"Na": 9.7, "Tl": 21.5, "Bi": 23.0, "Se": 35.4}}, "structure": {"cell": {"a": 7.125, "b": 4.125, "c": 7.387, "beta": 108.91}, "sites": [["Na", "1a", 0, 0, 0], ["Na", "1e", 0.5, 0.5, 0], ["Tl", "1f", 0, 0.5, 0.5], ["Bi", "1g", 0.5, 0, 0.5], ["Se", "2m", 0.2365, 0, 0.7334], ["Se", "2n", 0.2488, 0.5, 0.258]], "relaxed_in": "r²SCAN+rVV10", "starting_structure": "a calculated one from the Alexandria database"}, "ground_state": {"method": "r²SCAN+rVV10", "program": "our DFT code", "energy_above_hull_meV_per_atom": 19, "magnetic_order": "none"}, "run_times": {"this_property": ["Our DFT code, r²SCAN+rVV10 single point with Bader charges (8 atoms, 200 k-points): 33 s on 4 vCPUs (Intel Xeon)."]}}